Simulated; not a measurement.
{"formula": "K3Y2ScS6", "space_group": "C2/m", "property": "relaxed structure and formation energy", "method": {"name": "r²SCAN+rVV10", "program": "dft"}, "notes": ["A learned potential took the relaxation's first steps, and DFT finished it. No distortion of lower symmetry was looked for, except any that an order of spins or orbitals brings, so the crystal may be unstable against one.", "The hull is built from a list of measured and predicted phases of these elements, in the same method. Most of those were relaxed by a learned potential and then loosely by DFT, which in a few left the potential's cell as it was.", "In our tests the cohesive energies of 22 transition metals missed by 0.4 eV per atom on average, and a compound carries its elements' errors in proportion.", "A label such as K1 counts that element's sites, in the structure's order.", "Our list of phases has no other structure of this formula, so none was compared.", "The gap in r²SCAN+rVV10 is typically 20 to 30% too narrow, by our tests."], "structure": {"cell": {"a": 6.85, "b": 11.867, "c": 7.606, "beta": 107.5}, "sites": [["K", "2a", 0, 0, 0], ["K", "4g", 0, 0.3313, 0], ["Y", "4h", 0, 0.1664, 0.5], ["Sc", "2d", 0, 0.5, 0.5], ["S", "4i", 0.2461, 0, 0.7012], ["S", "8j", 0.2275, 0.3394, 0.7007]], "relaxed_in": "r²SCAN+rVV10", "before_relaxation": {"source": "a calculated one from the Alexandria database", "space_group": "C2/m", "cell": {"a": 6.905, "b": 11.961, "c": 7.7, "beta": 107.42}, "sites": [["K", "2a", 0, 0, 0], ["K", "4g", 0, 0.3319, 0], ["Y", "4h", 0, 0.1665, 0.5], ["Sc", "2d", 0, 0.5, 0.5], ["S", "4i", 0.2454, 0, 0.6988], ["S", "8j", 0.2267, 0.3395, 0.6987]]}}, "values": {"formation_energy_eV_per_atom": -2.148, "energy_above_hull_meV_per_atom": 8, "cohesive_energy_eV_per_atom": 4.99, "band_gap_eV": 2.45, "gap_is_direct": false, "least_direct_gap_eV": 2.89, "density_g_per_cm3": 3.0, "volume_Å3_per_atom": 24.57, "magnetic_order": "none", "dimensions_of_bonding": 3, "is_polar": false, "nearest_neighbours_Å": {"Sc–S": 2.64, "Y–S": 2.74, "K–S": 3.12}, "neighbours": {"K1": "6 S (4 at 3.12 and 2 at 3.21 Å) [KS₆ octahedron, angles 75 to 105°]", "K2": "6 S (2 at 3.12, 2 at 3.13 and 2 at 3.20 Å) [KS₆ octahedron, angles 75 to 103°]", "Y": "6 S (4 at 2.74 and 2 at 2.75 Å) [YS₆ octahedron, angles 83 to 94°]", "Sc": "6 S at 2.64 Å [ScS₆ octahedron]", "S1": "1 Sc at 2.64 Å, 2 Y at 2.74 Å and 3 K (2 at 3.13 and 1 at 3.21 Å)", "S2": "1 Sc at 2.64 Å, 2 Y at 2.74 and 2.75 Å and 3 K (2 at 3.12 and 1 at 3.20 Å)"}, "shortest_distances_of_other_pairs_Å": {"K–K": 3.93, "Y–Y": 3.95, "Y–Sc": 3.95}, "lowest_mixture_of_other_formulas": [{"formula": "KYS2", "space_group": "R-3m", "share_of_atoms": 0.667, "formation_energy_eV_per_atom": -2.206, "structure_is_from": "the Materials Project"}, {"formula": "KScS2", "space_group": "R-3m", "share_of_atoms": 0.333, "formation_energy_eV_per_atom": -2.056}], "energy_above_that_mixture_meV_per_atom": 8}, "notes_on_the_results": {"notes": ["Through its 6 S, Y shares edges with 3 Y and 3 Sc. Through its 6 S, Sc shares edges with 6 Y. That count leaves out K.", "The formation energy is relative to bcc K, hcp Y (ferromagnetic in r²SCAN+rVV10, unlike the real metal; the moments lower that metal by about 40 meV per Y atom), hcp Sc (ferromagnetic in r²SCAN+rVV10, unlike the real metal; the moments lower that metal by about 40 meV per Sc atom) and orthorhombic S₈.", "No moments survive from a start with parallel spins.", "The band gap is indirect, from Γ to the zone-boundary point k = (0, 1, 0). The least direct gap lies at a point near k = (0, 0.89, 0). Here k is in the reciprocal axes of the conventional cell."], "on_the_method": {"known_error": "On compounds with a large volume per atom in our tests, it missed measured formation enthalpies by 0.06 eV per atom and volumes by 1.7% on average. Its competing phases and elements may have used any of our builds. Put on one zero, their energies agreed within 0.13 meV per atom in nine of ten, but about one magnetic run in fifty ended in another state."}}, "run_times": {"relaxation_and_ground_state": ["The learned potential PET-MAD, first guess at the structure, which DFT may not use (12 atoms): 10 s on 4 vCPUs (AMD EPYC).", "r²SCAN+rVV10 single point (12 atoms, 32 k-points, spin-polarised): 17 s on 4 vCPUs (Intel Xeon).", "r²SCAN+rVV10 single point (12 atoms, 180 k-points): 13 s on 16 vCPUs (Intel Xeon).", "r²SCAN+rVV10 relaxation (12 atoms, 32 k-points, 5 steps): 11 s on 16 vCPUs (Intel Xeon).", "r²SCAN+rVV10 single point with band energies (12 atoms, 40 k-points, bands at 76 k-points): 14 s on 16 vCPUs (Intel Xeon).", "r²SCAN+rVV10 single point with band energies, 2 runs (12 atoms, 40 k-points): 14 s (bands at 10 k-points) and 28 s (bands at 18 k-points) on 4 vCPUs (Intel Xeon).", "Together these used 15 vCPU-minutes."]}}